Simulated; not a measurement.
{"formula": "Ce3MnGaS7", "space_group": "P6_3", "property": "refractive index and optical absorption", "method": {"name": "r²SCAN by independent particles, moved to HSE06's gap, without excitons, local fields, phonons or spin–orbit coupling", "program": "dft", "known_error": "We have no test on magnets, and in our tests on 54 other crystals with direct gaps over 1.2 eV, it missed the refractive index measured below the gap by 3% on average."}, "notes": ["Spin–orbit coupling, which is left out, splits a partly filled f shell, and may change the gap and this spectrum markedly.", "The onsets share the error of HSE06's gap. In our tests on 44 magnetic insulators of 3d metals, HSE06 missed the measured gap, mostly an edge of absorption, by 0.7 eV on average, and was usually too wide.", "The remaining notes are on the crystal's structure and ground state.", "r²SCAN leaves the 4f electron of trivalent Ce at the Fermi level, which can make an insulator a metal. A partly filled 4f shell has several states in r²SCAN, and a calculation can end in one that is up to 0.1 eV per atom above the lowest.", "r²SCAN can choose the wrong magnetic order, or give one to a crystal that really has none."], "caution": "Some of these results are doubtful; see the notes after them.", "structure": {"cell": {"a": 10.128, "c": 6.079}, "sites": [["Ce", "6c", 0.1438, 0.3755, 0], ["Mn", "2a", 0, 0, 0.2903], ["Ga", "2b", "1/3", "2/3", 0.4186], ["S", "2b", "1/3", "2/3", 0.7872], ["S", "6c", 0.0923, 0.2356, 0.5495], ["S", "6c", 0.0974, 0.5788, 0.2696]], "relaxed_in": "r²SCAN", "starting_structure": "a calculated one from the Open Quantum Materials Database"}, "values": {"refractive_index_at_long_wavelengths": 2.38, "electronic_permittivity": 5.69, "refractive_index_at_589_nm": 2.48, "refractive_index_at_589_nm_by_polarisation": {"across c": 2.48, "along c": 2.47}, "birefringence_at_long_wavelengths": 0.009, "birefringence_at_589_nm": 0.011, "abbe_number": 18, "onset_of_direct_absorption_at_1_per_μm_eV": 3.05, "onset_above_band_gap_eV": 0.07, "onset_of_direct_absorption_at_10_per_μm_eV": 3.88, "direct_absorption_at_589_nm_per_μm": 0, "efficiency_of_an_ideal_solar_cell_0.5_μm_thick_by_direct_absorption_percent": 3.2}, "ground_state": {"method": "r²SCAN", "program": "dft", "energy_above_hull_meV_per_atom": 0, "magnetic_order": "antiferromagnetic", "kind_of_order_is_decided_in_this_method": false}, "notes_on_the_results": {"notes": ["Every transition is moved up by 2.11 eV, which makes the least direct gap 3.05 eV, as in HSE06. The band gap in HSE06 is 2.98 eV, and without phonons nothing is absorbed between the two.", "The transition across r²SCAN's least direct gap, at A, is forbidden or nearly so: its Kane energy 2|p|²/m is under 0.01 eV. The first transition at that point whose mean Kane energy is 1 eV or more lies 2.08 eV higher.", "Up to 10 eV, the mean ε₂, smoothed, has peaks of 0.43 at 3.2 eV, 1.7 at 4.0 eV and 9.5 at 8.5 eV.", "Sunlight (AM1.5G) offers 2.0 mA/cm² above the band gap of 2.98 eV, of which a film 500 nm thick on a mirror, with no reflection at its front, absorbs 1.3 by direct transitions. With only the radiative loss of a perfect absorber with that gap, a film's efficiency would be 3.2%. That is as uncertain as the absorption near the edge.", "The shift exceeds the gap that it corrects, so the strength of the absorption near the edge is uncertain. Where that absorption is strong, the index is uncertain too, even at long wavelengths. In a magnet one shift for all transitions is crude, and those within an ion's own shell, which colour many such crystals, are missing. r²SCAN misplaces the f levels of Ce, so the transitions from or to them are unreliable.", "The remaining notes are on the crystal's structure and ground state.", "The magnetic order is undecided, since the lowest states are too close to rank with confidence.", "Beside the open 4f shell of trivalent Ce, the gap in r²SCAN usually opens at the 4f levels, and one of this size was typically a third of HSE06's in our tests."]}, "run_times": {"this_property": ["HSE06 single point with band energies (24 atoms, 16 k-points, bands at 2 k-points, spin-polarised): 37 min on 16 vCPUs (AMD EPYC).", "r²SCAN single point with independent-particle optics, with its SCF unconverged (24 atoms, 96 k-points, 183 empty bands, spin-polarised): 7.7 min on 16 vCPUs (AMD EPYC).", "r²SCAN single point with independent-particle optics (24 atoms, 96 k-points, 183 empty bands, spin-polarised): 44 min on 32 vCPUs (AMD EPYC).", "r²SCAN single point with independent-particle optics (24 atoms, 96 k-points, 1 k-point for the optics, 117 empty bands, spin-polarised): 14 min on 16 vCPUs (AMD EPYC).", "Together these used 39 vCPU-hours."]}}